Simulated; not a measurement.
{"formula": "BiSbTe3", "space_group": "R3m", "property": "pair of antisites", "of": {"defect": "Bi and Sb on each other's sites", "charge": 0}, "method": {"name": "r²SCAN+rVV10 supercell, relaxed in a fixed cell", "program": "dft", "known_error": "It wasn't checked against measurement; in our tests larger cells changed it by up to 0.52 eV, and may change it by more where the two atoms aren't neighbours or leave their sites."}, "notes": ["Two nearby atoms of unlike elements, from among Bi, Sb and Te, were exchanged in a supercell of 60 atoms that repeats every 13.0 Å, and all atoms were relaxed in the fixed cell.", "Only the neutral defect was calculated, though in a crystal with a gap a charged one may cost less.", "An element's sites are numbered in the order in which the structure lists them.", "The values leave out spin–orbit coupling.", "The remaining notes are on the crystal's structure and ground state.", "Without spin–orbit coupling, the gap in r²SCAN+rVV10 of a compound of Pb, Bi or Po can be far wider than the real one, as it is in PbTe and Bi₂Te₃.", "With spin–orbit coupling a gap in r²SCAN+rVV10 is usually too narrow, so it needn't be nearer the real one than the gap without."], "caution": "Some of these results are doubtful; see the notes after them.", "values": {"energy_to_exchange_two_nearby_atoms_eV": -0.03}, "structure": {"cell": {"a": 4.338, "c": 31.251}, "sites": [["Bi", "3a", 0, 0, 0], ["Sb", "3a", 0, 0, 0.2046], ["Te", "3a", 0, 0, 0.3893], ["Te", "3a", 0, 0, 0.6006], ["Te", "3a", 0, 0, 0.8181]], "relaxed_in": "r²SCAN+rVV10", "starting_structure": "a calculated one from the Materials Project"}, "ground_state": {"method": "r²SCAN+rVV10", "program": "dft", "energy_above_hull_meV_per_atom": 2, "magnetic_order": "none"}, "notes_on_the_results": {"notes": ["The cheapest pair is Bi–Sb (4.74 Å), whose exchange takes −0.03 eV. Since that is below zero, the crystal is lower with some atoms exchanged than in this order.", "The mean distance to the atoms that were nearest to each site goes from 3.15 to 3.09 Å with Sb on Bi's site (6 Te, which end at 2.95 to 3.24 Å) and from 3.09 to 3.14 Å with Bi on Sb's site (6 Te).", "The crystal's gap in r²SCAN+rVV10 is 0.49 eV, and the swap leaves no level deep in it, and no free electrons or holes.", "A learned potential (PET-OMat) gave DFT its first guess, and found no other low minimum by pushing the atoms around this pair, leaving aside any in which it goes back. Further pairs were relaxed only with that potential, which puts Sb–Te3 (3.01 Å), Bi–Te1 (3.05 Å), Bi–Te3 (5.35 Å) and 5 more higher, though it can misrank them."]}, "run_times": {"this_property": ["The learned potential PET-OMat, relaxations of a supercell with an antisite pair (60 atoms, 9 defect positions): 53 s on 16 vCPUs (AMD EPYC).", "r²SCAN+rVV10 relaxation in a fixed cell (60 atoms, 6 k-points, 6 steps): 5 s on one H100 GPU.", "r²SCAN+rVV10 relaxation in a fixed cell (60 atoms, 6 k-points, 4 steps): 3.4 min on 16 vCPUs (Intel Xeon).", "r²SCAN+rVV10 single point (60 atoms, 6 k-points, spin-polarised): 6 s on one H100 GPU.", "r²SCAN+rVV10 single point, 3 runs (60 atoms): from 75 s (6 k-points, spin-polarised) to 4.9 min (3×3×3 k-mesh) on 16 vCPUs, summing to 8.3 min.", "r²SCAN+rVV10 single point, 2 runs (5 atoms): 10 s (72 k-points) and 14 s (324 k-points) on 4 vCPUs.", "Together these used 3.4 vCPU-hours and 11 s of an H100.", "Its runs, timed or not, include those on the perfect crystal."]}}